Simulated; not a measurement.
{"property": "capture of carriers at a defect's level", "host": "zinc-blende GaAs", "formula": "GaAs", "space_group": "F-43m", "defect": "Se on a site of As next to Si on a site of Ga", "symbol": "Se_As–Si_Ga", "level": "(+2/+1)", "series": ["Capture at the levels of Se_As–Si_Ga in zinc-blende GaAs", "Capture at the (+2/+1) level of Se_As in zinc-blende GaAs, alone and with a neighbouring defect", "Capture at the (+2/+1) level of Si_Ga in zinc-blende GaAs, alone and with a neighbouring defect"], "method": "Every value is calculated by DFT, and not measured, in our plane-wave PAW DFT code. Each is under its method's name: the screened hybrid HSE06; DD-r²SCAN, which is r²SCAN with a share of 1/ε∞ = 0.086 of unscreened exact exchange; the middle-range hybrid HISS; or plain r²SCAN, whose gap is too narrow. The cell has 216 sites, on r²SCAN's lattice, with one mean-value k-point and smooth cutoffs centred on 300 eV (HSE06 and HISS) and 450 eV (DD-r²SCAN and r²SCAN). The defect's runs and the band edges take large frozen cores for As. Each charge's start came from a search of many sites, shapes and spins in r²SCAN and HSE06, on an earlier build. HSE06 relaxed those starts. To find two states that a downhill path joins, one charge's structure is then given the other charge and relaxed. Each method relaxed both states at those spins, and followed each along the line through the minima, with closed shells kept unpolarised. Lower electronic states were searched for at both minima's structures, and not at the other points. The points take a looser SCF tolerance than the default, which moved a test's energy by under 0.2 meV. Where the carrier leaves its orbital on the defect, the difference of the two curves is extended as a straight line. Levels have Kumagai and Oba's correction (Phys. Rev. B 89, 195205), and count from that method's own band edges. The ions beyond the cell are added, as a second vibration that a point charge displaces, to the relaxation energies, Huang–Rhys factors, light, barriers and cross-sections. Cross-sections follow Alkauskas, Yan and Van de Walle (Phys. Rev. B 90, 075202), on each method's anharmonic curves. All take HSE06's electron–phonon coupling with the bands within 26 meV of the edge, uncorrected for the cell's charge, and a point charge's Sommerfeld factor at HSE06's harmonic mean mass. That analysis is by our own code. There is no spin–orbit coupling, dispersion term, vibrational entropy or narrowing of the gap by vibrations.", "lab_check": {"result": "This kind missed most of the marks that were set before it was compared with measurements. Only its levels passed. The figures are HSE06's, mostly for Si, Ge and GaN, and no gate oxide or silicon nitride was checked.", "levels": "Passed in HSE06 and DD-r²SCAN, and missed in the other two. 55 of 57 were found, and missed by 0.13 eV on average (10% of the gap), and by up to 0.67. DD-r²SCAN's missed by 0.13, HISS's by 0.18 and r²SCAN's by 0.28. Differences within a host missed by 0.14 eV, which is 90% of their mean size, though those over 0.2 eV had the right sign in 93% of pairs. The only three in oxides (Ga₂O₃ and ZnO) were all about 0.4 eV too shallow (34 to 71% of their depth). HSE06's gaps of GaN and AlN are 8% too narrow, and the other hybrids' 5 to 16% too wide. Oxides' gaps may be further off.", "relaxation_energies": "Missed. 20 were too large by 0.17 eV on average (53% of the measured mean), as an offset and not a factor, and the other hybrids' were larger still. In GaN about 0.07 eV of that comes from how the measured ones are defined. Changes within a host were good to 28%, and those over 0.1 eV had the right sign in 96% of pairs. Ten phonon energies were 37% too low, largely as they leave out the ions beyond the cell.", "light": "Missed. All 16 energies were too low, by 0.45 eV on average (17%; DD-r²SCAN's missed by 12% and HISS's by 11%) and by up to 1.3 in ZnO, though changes over 0.2 eV within a host all had the right sign. Ten widths in GaN were within 11% on average, but their order was unreliable.", "cross_sections": "Missed badly. 30 of 44 got a value. The 16 that release under three times their relaxation energy were off by a median factor of 10, and by up to 10⁵. The other 14 were off by a median factor of about 6,000, and by up to 10¹⁰ or more, nearly all too low, as were all 7 at attractive centres.", "barriers": "Missed. The cross-sections' own had a value for only 11, which missed by 0.02 eV on average, or as much as their size. Of the 16 classical barriers on the curves, 8 were under 0.1 eV, and the rest were 0.12 to 2.3 eV. So a high barrier or a small cross-section here doesn't show that the real capture is slow."}, "known_error": "A random sample, of 69 levels of 25 defects, was repeated in HSE06 in a cell about twice as large, at one k-point. In gaps over 2 eV the levels moved by 0.3% of the gap on average, the relaxation energies by 1.5% of their mean and the barriers by 5% of theirs. In narrower gaps those were 1.3%, 7% and 27%, the last mostly in a few cases. Cross-sections typically moved under twofold, but at worst by over 10⁵ (in Ge). By the later, fuller set of those repeats, about one in nine distances between the minima, and one in seven Huang–Rhys factors, moved by 10% or more. Searching 26 crossings in all coordinates changed their barriers by about 20% of their mean, and lowered 5 by over 0.1 eV. In a small cell, VASP's HSE06 repeated 172 sums of the two relaxation energies to 0.3% of their mean in the wider gaps, and to 0.5% in the narrower. In one more it ended in another electronic state, and was 55% higher. A barrier that rests on an extended curve is rough. Searching 61 defects again, with three times the random moves, found a lower state at 7 of their 183 stable charges (4%).", "definitions": "Q is the mass-weighted distance along the straight line from the higher charge's minimum (x = 0) to the lower's (x = 1). A charge's relaxation energy is its energy at the other's structure above its own minimum. Its phonon energy is from the cell's curvature along Q about that minimum, and its Huang–Rhys factor counts the phonons in its relaxation. A barrier on the curves is the least classical energy at which the two states meet, with the carrier at its band's edge. Tunnelling or a crossing off the line can make a real activation energy far lower, and a repulsive centre's field adds to it. Marcus's is (released − λ)²/4λ, for the mean relaxation energy λ, where the two are within twofold. A capture is inverted if it releases more than the final charge's relaxation energy. Light's energies are vertical ones, between the level and that band's edge. They're given where they lie in the gap and both charges keep the carrier on the defect, and don't show that it glows. A width is at half height, for a Gaussian. It takes one vibration along the line for all those in the cell, and so is narrower than they would give wherever soft and stiff ones both take part. A cross-section is for direct capture by many phonons alone, into one final structure, and is the coefficient over √(3kT/m), with the density-of-states mass. It leaves out capture through excited or hydrogen-like states, other vibrations, Auger capture and light, so a real one can be far larger. The carrier is taken to be in its band, though many oxides trap holes by themselves. A host's atom between the sites, with an empty site beside it, has sometimes just swung aside by about 1 Å, with its bonds whole. A small v is a vacancy.", "notes_with_values_in_HSE06_unless_they_name_another_method": ["Some of these results are doubtful; see the notes after them."], "band_gap_eV": {"HSE06": 1.35, "DD-r²SCAN": 1.35, "HISS": 1.72, "r²SCAN": 0.96}, "level_above_valence_band_eV": {"HSE06": 1.12, "DD-r²SCAN": 1.06, "HISS": 1.29, "r²SCAN": 0.85}, "distance_between_the_minima_u½Å": {"HSE06": 4.01, "DD-r²SCAN": 4.13, "HISS": 4.39, "r²SCAN": 3.88}, "longest_move_of_an_atom_Å": {"HSE06": 0.29, "DD-r²SCAN": 0.3, "HISS": 0.33, "r²SCAN": 0.28}, "part_of_each_relaxation_energy_from_ions_beyond_the_cell_eV": 0.01, "states": [{"charge": 2, "net_spin_μB": 0, "structure_in_HSE06": "One Si lies on a 4-fold site of Ga, with 3 As at 2.38 Å and 1 Se at 2.41 Å. One Se lies on a 4-fold site of As, with 1 Si at 2.41 Å and 3 Ga at 2.64 Å. Those two atoms are 2.41 Å apart.", "relaxation_energy_eV": {"HSE06": 0.46, "DD-r²SCAN": 0.47, "HISS": 0.59, "r²SCAN": 0.4}, "phonon_energy_meV": {"HSE06": 18, "DD-r²SCAN": 18, "HISS": 19, "r²SCAN": 17}, "Huang_Rhys_factor": {"HSE06": 26.0, "DD-r²SCAN": 26.0, "HISS": 30.0, "r²SCAN": 23.0}}, {"charge": 1, "net_spin_μB": 1, "structure_in_HSE06": "One Si lies on a 4-fold site of Ga, with 3 As at 2.38 Å and 1 Se at 2.78 Å. One Se lies on a 4-fold site of As, with 3 Ga at 2.50 to 2.51 Å and 1 Si at 2.78 Å. Those two atoms are 2.78 Å apart.", "relaxation_is_a_rough_one_from_an_extended_curve_in": "HSE06, DD-r²SCAN, HISS and r²SCAN", "relaxation_energy_eV": {"HSE06": 0.33, "DD-r²SCAN": 0.36, "HISS": 0.39, "r²SCAN": 0.27}, "phonon_energy_meV": {"HSE06": 13, "DD-r²SCAN": 13, "HISS": 14, "r²SCAN": 13}, "Huang_Rhys_factor": {"HSE06": 24.0, "DD-r²SCAN": 26.0, "HISS": 27.0, "r²SCAN": 21.0}}], "electron_capture": {"reaction": "Se_As–Si_Ga(+2) + e⁻ → Se_As–Si_Ga(+1)", "centre": "attractive", "energy_released_eV": {"HSE06": 0.23, "DD-r²SCAN": 0.29, "HISS": 0.42, "r²SCAN": 0.11}, "barrier_rests_on_an_extended_curve_in": "HSE06, DD-r²SCAN, HISS and r²SCAN", "barrier_on_the_curves_eV": {"HSE06": 0.01, "DD-r²SCAN": 0.0, "HISS": 0.0, "r²SCAN": 0.03}, "Marcus's_barrier_eV": {"HSE06": 0.02, "DD-r²SCAN": 0.01, "HISS": 0.0, "r²SCAN": 0.04}, "absorbed_light_that_frees_the_carrier_eV": {"HSE06": 0.69, "DD-r²SCAN": 0.76, "HISS": 1.01, "r²SCAN": 0.51}, "doubts_on_the_cross_section": "A value over 7.0e-13 cm² passes what s-wave scattering allows at 300 K, so it only shows that the capture is very fast.", "direct_multiphonon_cross_section_at_300_K_cm²": {"HSE06": 4.9e-13, "DD-r²SCAN": 7e-13, "HISS": 1.2e-12, "r²SCAN": 1.6e-13}, "its_range_among_the_hybrids_in_decades": 0.4, "in_HSE06": {"coupling_eV_per_u½Å": 0.054, "coupling_taken_at": "Se_As–Si_Ga(+1)", "Sommerfeld_factor_at_300_K": 5.9, "coefficient_at_300_K_cm³_per_s": 2.3e-05, "cross_section_cm²": {"150 K": 9.7e-13, "450 K": 3.1e-13}, "its_activation_energy_near_300_K_eV": -0.03}}, "hole_capture": {"reaction": "Se_As–Si_Ga(+1) + h⁺ → Se_As–Si_Ga(+2)", "centre": "repulsive", "energy_released_eV": {"HSE06": 1.12, "DD-r²SCAN": 1.06, "HISS": 1.29, "r²SCAN": 0.85}, "barrier_on_the_curves_eV": {"HSE06": 0.3, "DD-r²SCAN": 0.26, "HISS": 0.35, "r²SCAN": 0.15}, "Marcus's_barrier_eV": {"HSE06": 0.34, "DD-r²SCAN": 0.24, "HISS": 0.33, "r²SCAN": 0.19}, "emitted_light_eV": {"HSE06": 0.66, "DD-r²SCAN": 0.58, "HISS": 0.71, "r²SCAN": 0.45}, "its_width_at_0_K_eV": {"HSE06": 0.19, "DD-r²SCAN": 0.19, "HISS": 0.21, "r²SCAN": 0.18}, "direct_multiphonon_cross_section_at_300_K_cm²": {"HSE06": 5.3e-20, "DD-r²SCAN": 1.9e-19, "HISS": 1.6e-20, "r²SCAN": 4.7e-18}, "its_range_among_the_hybrids_in_decades": 1.1, "in_HSE06": {"coupling_eV_per_u½Å": 0.012, "coupling_taken_at": "Se_As–Si_Ga(+1)", "Sommerfeld_factor_at_300_K": 0.13, "coefficient_at_300_K_cm³_per_s": 8.1e-13, "cross_section_cm²": {"150 K": 5.5e-23, "450 K": 1.2e-18}, "its_activation_energy_near_300_K_eV": 0.23}}, "agreement_between_methods": {"the_level_lies": {"in the gap's upper half": "HSE06, DD-r²SCAN, HISS and r²SCAN"}, "the_lower_barrier_on_the_curves_is": {"the electron's": "HSE06, DD-r²SCAN, HISS and r²SCAN"}, "the_electron's_capture_is": {"not inverted": "HSE06, DD-r²SCAN and r²SCAN", "inverted": "HISS"}, "the_hole's_capture_is": {"inverted": "HSE06, DD-r²SCAN, HISS and r²SCAN"}, "range_of_λ_among_the_hybrids_as_percent_of_its_mean": 22}, "atoms_in_HSE06": {"orbital_that_takes_the_carrier": "By Löwdin's projections at x = 0.5 and one k-point, which can make like atoms differ, it has 31% on Si1 (mostly p) and 15% on Se1 (mostly p), and 12% on the half of the atoms that is furthest from the defect.", "bonds_and_near_distances_that_change_most_Å_from_+2_to_+1": ["Si1–Se1 2.414 → 2.781", "Ga3–Se1 2.643 → 2.501", "Ga2–Se1 2.643 → 2.501", "Ga1–Se1 2.638 → 2.508", "As1–Ga5 2.509 → 2.462", "As2–Ga4 2.509 → 2.462"], "columns": "atom | place at x = 0, in Å from the defect's middle | move to x = 1, in Å | moments at x = 0 and 1, in μB | Bader charges likewise", "nearest_atoms": ["Si1 | 0.69 0.70 -0.70 | 0.06 0.04 -0.04 | 0.00 0.33 | 1.30 0.98", "Se1 | -0.69 -0.70 0.70 | -0.18 -0.16 0.16 | 0.00 0.17 | -0.94 -0.80", "As1 | 2.04 2.04 0.73 | 0.06 0.06 -0.05 | 0.00 0.06 | -0.84 -0.87", "As2 | 2.04 -0.73 -2.04 | 0.06 0.05 -0.06 | 0.00 0.06 | -0.84 -0.87", "As3 | -0.73 2.04 -2.04 | 0.05 0.04 -0.04 | 0.00 0.05 | -0.84 -0.87", "Ga1 | 0.76 -2.25 2.25 | -0.10 -0.01 0.01 | 0.00 0.01 | 0.84 0.87", "Ga2 | -2.25 0.76 2.25 | -0.02 -0.10 0.01 | 0.00 0.02 | 0.84 0.86", "Ga3 | -2.26 -2.25 -0.76 | -0.02 -0.01 0.10 | 0.00 0.02 | 0.84 0.86", "Ga4 | 3.50 0.70 -3.50 | 0.04 0.00 -0.04 | 0.00 0.03 | 0.81 0.81", "Ga5 | 3.50 3.50 -0.70 | 0.04 0.04 0.00 | 0.00 0.03 | 0.81 0.81"]}, "curves_in_HSE06": {"columns": "x | Q in u½Å | the cell's energy in eV above its own minimum, of Se_As–Si_Ga(+2) | of Se_As–Si_Ga(+1). Brackets mark a point that the curve leaves out, as one charge's electrons are changing their state there or before it, and a dash one that wasn't obtained.", "points": ["-1.49 | -5.96 | 2.675 | –", "-1.19 | -4.79 | 1.465 | (1.777)", "-0.87 | -3.49 | 0.659 | (0.975)", "-0.51 | -2.06 | 0.195 | (0.502)", "0.00 | 0.00 | 0.000 | (0.226)", "0.25 | 1.00 | 0.034 | (0.146)", "0.50 | 2.00 | 0.127 | 0.073", "0.75 | 3.01 | 0.267 | 0.020", "1.00 | 4.01 | 0.446 | 0.000", "1.68 | 6.73 | 1.103 | 0.162", "2.30 | 9.22 | 1.893 | 0.604", "2.97 | 11.91 | (2.928) | 1.392", "3.70 | 14.84 | (4.236) | 2.585"]}, "host_crystal": {"primitive_cell_Å": ["2.8340 -2.8341 0.0000", "-2.8340 0.0000 -2.8340", "2.8340 2.8341 0.0000"], "supercell_matrix": [[3, 6, 3], [3, 0, 3], [3, 0, -3]], "nearest_image_Å": 17, "means_over_directions_in_r²SCAN": {"optical_permittivity": 11.67, "static_permittivity": 13.6, "mean_longitudinal_optical_phonon_meV": 36}, "masses_of_one_band_and_valley_in_HSE06": {"electron": {"density_of_states": 0.061, "harmonic_mean": 0.061}, "hole": {"density_of_states": 0.58, "harmonic_mean": 0.13}}}, "notes_on_the_results": {"notes_with_values_in_HSE06_unless_they_name_another_method": ["Se_As–Si_Ga(+1) is never the lowest charge (a negative U), by at least 0.06 eV: +2 and 0 are equal at 1.07 eV from the valence band's edge.", "In the search for starts this pair at +2 and +1 lay above its separated parts at every Fermi level, so there it isn't bound, and would last only while they can't move.", "In this host bonds that should be equal can come out slightly unequal. "]}, "run_times": ["HSE06 relaxation and search for lower electronic states in our DFT code, 3 runs (216 atoms): 29 to 36 s each on one H100.", "HSE06 in our DFT code: both charges' relaxations, the points of both curves, and the searches for lower electronic states (216 atoms): 256 s on one H100.", "HSE06 relaxation of the perfect supercell, and band edges in the primitive cell, in our DFT code (216 atoms): 13 s on one H200.", "HSE06 electron–phonon couplings with the band edges in our DFT code (216 atoms): 189 s on one H100.", "DD-r²SCAN in our DFT code: both charges' relaxations, the points of both curves, and the searches for lower electronic states (216 atoms): 499 s on one H100.", "DD-r²SCAN relaxation of the perfect supercell, and band edges in the primitive cell, in our DFT code (216 atoms): 23 s on one H100.", "HISS in our DFT code: both charges' relaxations, the points of both curves, and the searches for lower electronic states (216 atoms): 307 s on one H100.", "HISS relaxation of the perfect supercell, and band edges in the primitive cell, in our DFT code (216 atoms): 24 s on one H100.", "r²SCAN in our DFT code: both charges' relaxations, the points of both curves, and the searches for lower electronic states (216 atoms): 3,007 s on 32 vCPUs (AMD EPYC 9755).", "r²SCAN relaxation of the perfect supercell, and band edges in the primitive cell, in our DFT code (216 atoms): 41 s on 32 vCPUs (AMD EPYC)."]}